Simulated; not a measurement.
{"property": "XPS core-level shifts at a defect", "host": "rutile SnO₂", "formula": "SnO2", "space_group": "P4_2/mnm", "defect": "Hf on a site of Sn", "symbol": "Hf_Sn(0)", "charge": 0, "series": ["Core-level shifts of the host's atoms around a guest on a site of Sn in rutile SnO₂"], "method": "Every value is calculated by DFT, and not measured, in the plane-wave PAW program VASP 6.6.1. The cell has 120 sites, on a lattice from r²SCAN in our DFT code, with one mean-value k-point, a cutoff of 410 eV and the PAW files Hf_sv_GW, O and Sn_d. The start is the lowest state of this charge in an earlier search of many sites, shapes and spins, in r²SCAN and HSE06. Its relaxation is in the meta-GGA r²SCAN, as a closed shell. That state's bonds, charges and core levels are used to choose at most three atoms, within 5.5 Å of the defect. On that structure, r²SCAN, the screened hybrid HSE06 and the GGA PBEsol give each one's binding energy as the difference of two total energies (ΔSCF), without and with a whole core hole. Its electron leaves the cell, the valence electrons relax, and the atoms and the other core electrons are held. The hole has no spin, and there is no spin–orbit coupling. Such an energy holds a constant of the PAW file, so only its shift is given, from a reference in the same supercell. Our own code aligns each cell with the perfect one by its far atoms' core levels, and takes out the potential of a charged defect's images, as Kumagai and Oba's point charges (Phys. Rev. B 89, 195205) in the crystal's calculated static permittivity. Bader charges are from critic2, with the smooth valence density summed in the whole density's basins, so they can differ from all-electron ones. The warm-ups start from neutral atoms' density, which in a charged cell draws a harmless warning from VASP's mixer (BRMIX).", "definitions": "A positive shift is to a higher binding energy. It's that between two peaks of one sample, with one Fermi level, in the limit of few defects. A defect that moves the Fermi level also moves all the peaks together, which isn't counted. A charged defect's own potential is counted, with no screening by free carriers or by a nearby defect of the other sign. The initial-state part is from the Kohn–Sham core level in the ground state, and the screening part is the rest, which is negative where the electrons screen the hole better than at the reference. The final state is the one that an SCF with a closed shell reached, and there are no satellites, widths or intensities. Few atoms lie beside a dilute defect, so a shift doesn't show that its peak could be seen. A small v is a vacancy.", "lab_check": "This method missed its lab check, whose mark was a mean miss of 25%. On 36 shifts of a host's atom with one or two known bonds changed, r²SCAN's mean miss was 0.63 eV, or 56% of the measured shifts' mean size (59% in HSE06 and 52% in PBEsol). Of the 34 that were measured at 0.3 eV or more, it gave 33 the right sign and 1 almost no shift, but it gave the smaller shift of Si–H in silicon the wrong sign. All are lines of O, C, Si, Ge or As, so no metal's line was checked, and none was measured at a lone defect in a bulk crystal. They are of the same bond at a surface, at an interface or in a film, where its strain, screening and charge differ. Our shift was too large in 13 of the 14 where our defect was charged (mostly O–H), and too small in 15 of the 22 where it was neutral. On 6 shifts between two forms of a guest, mostly in heavily doped or implanted samples, r²SCAN's mean miss was 2.55 eV (89%), with every sign right. Most of that miss is from two shifts in SiO₂ between forms of opposite charge, which it made about 2.5 times too large.", "known_error": "In our tests in r²SCAN, a cell about twice as large moved 35 shifts at 16 charged defects by a mean 0.02 eV (1.5% of their mean size) and at most 0.08, and 12 shifts at 6 neutral ones by a mean 0.04 eV (6%) and at most 0.15, at a deep defect in silicon. A cutoff of 600 eV with harder PAW files for the light elements moved 20 shifts by a mean 0.01 eV (0.7%). Like atoms' core levels in the perfect cells differ by up to 0.04 eV, and mostly by under 0.01, so a shift of under 0.1 eV means little. Searching 47 defects again, with three times the random moves, found a state that was over 0.1 eV lower at 5 of their 154 stable charges (3%), all in oxides.", "notes": ["Hf's own line isn't given, as this defect is the reference for Hf's other forms in this crystal."], "lines": [{"line": "O 1s", "atom": "O4", "which": "the O whose bonds the defect changes most, or one of several such, which is on or near a site of its own, 2.1 Å from the nearest part of the defect", "neighbours_in_r²SCAN": "2 Sn at 2.05 to 2.07 Å and 1 Hf at 2.08 Å", "Bader_charge_in_r²SCAN_e": -1.3, "against": "the line of O in the perfect crystal", "shift_eV": {"r²SCAN": -0.14, "HSE06": -0.14, "PBEsol": -0.13}, "agreement_between_methods": "The three methods agree on the sign. They span 0.01 eV, or 7% of their mean size.", "parts_in_r²SCAN_eV": {"initial_state": -0.2, "screening": 0.06}, "alignment_and_images_included_in_r²SCAN_eV": -0.02, "reference_sites_in_r²SCAN": [{"neighbours": "3 Sn at 2.06 to 2.07 Å", "Bader_charge_e": -1.29}]}, {"line": "Sn 3d", "atom": "Sn15", "which": "of the Sn at and around the defect, the one with the largest initial-state shift, which is on or near a site of its own, 3.7 Å from the nearest part of the defect", "neighbours_in_r²SCAN": "6 O at 2.05 to 2.07 Å", "Bader_charge_in_r²SCAN_e": 2.58, "against": "the line of Sn in the perfect crystal", "shift_eV": {"r²SCAN": -0.01, "HSE06": -0.01, "PBEsol": -0.01}, "agreement_between_methods": "The three methods agree that it's within 0.1 eV of zero. They span 0.00 eV.", "parts_in_r²SCAN_eV": {"initial_state": -0.02, "screening": 0.01}, "alignment_and_images_included_in_r²SCAN_eV": -0.02, "reference_sites_in_r²SCAN": [{"neighbours": "6 O at 2.06 to 2.07 Å", "Bader_charge_e": 2.58}]}], "structure_in_r²SCAN": {"shape": "One Hf lies on a 6-fold site of Sn, with 6 O at 2.08 Å.", "largest_force_eV_per_Å": 0.04, "triplet_above_the_closed_shell_at_this_structure_and_k_point_eV": 2.7, "nearest_and_most_shifted_atoms": {"columns": "atom, x, y and z (Å from the defect's middle), Bader charge (e), and initial-state shift (eV; O 1s and Sn 3d) from its own site in the perfect crystal, or for one of the defect's own atoms from its reference", "rows": ["Hf1 0.000 0.000 0.000 +2.68 –", "O2 -1.467 -1.467 0.000 -1.30 -0.17", "O3 1.467 1.468 0.000 -1.30 -0.18", "O4 -0.930 0.929 -1.611 -1.30 -0.20", "O5 -0.930 0.930 1.611 -1.30 -0.20", "O6 0.930 -0.930 -1.611 -1.30 -0.20", "O7 0.930 -0.930 1.611 -1.30 -0.20", "Sn8 0.001 0.000 -3.209 +2.58 +0.00", "Sn9 0.000 0.000 3.210 +2.58 +0.00", "O10 1.453 -3.299 0.000 -1.29 -0.01", "O11 -3.300 1.451 0.000 -1.29 +0.00", "O12 -1.452 3.299 0.000 -1.29 -0.01", "O13 3.300 -1.451 0.000 -1.29 +0.00", "Sn14 -2.383 2.381 -1.605 +2.58 -0.01", "Sn15 -2.383 2.381 1.605 +2.58 -0.02", "Sn16 2.383 -2.381 1.605 +2.58 -0.01", "O17 -3.315 -3.319 0.000 -1.29 -0.02", "O18 3.315 3.319 0.001 -1.29 -0.02"]}, "primitive_cell_Å": ["0.0000 0.0000 3.2007", "4.7596 0.0000 0.0000", "0.0000 4.7596 0.0000"], "supercell_matrix": [[-2, 2, -1], [2, -1, -2], [-2, -2, 1]], "nearest_image_Å": 12.4}, "run_times": ["r²SCAN relaxation in VASP, with core levels and a triplet's single point (120 atoms): 454 s on 16 vCPUs (AMD EPYC).", "r²SCAN relaxation of the perfect cell in VASP, with core levels (120 atoms): 275 s on 16 vCPUs (AMD EPYC).", "r²SCAN single point in VASP, and its Bader charges in critic2, 2 runs (120 atoms): 169 to 236 s each on 16 vCPUs (AMD EPYC).", "r²SCAN single points without a core hole and with each, in VASP, from a semilocal warm-up, 3 runs (120 atoms): 376 to 731 s each on 16 vCPUs (AMD EPYC).", "HSE06 single point without a core hole, in VASP, from a semilocal warm-up, 2 runs (120 atoms): 693 to 936 s each on 16 vCPUs (AMD EPYC).", "HSE06 single point with a core hole, in VASP, from a semilocal warm-up, 4 runs (120 atoms): 792 to 1,626 s each on 16 vCPUs (AMD EPYC).", "PBEsol single points without a core hole and with each, in VASP, from a semilocal warm-up, 3 runs (120 atoms): 220 to 369 s each on 16 vCPUs (AMD EPYC).", "PBEsol single point without a core hole, in VASP, from a semilocal warm-up (120 atoms): 95 s on 16 vCPUs (Intel Xeon)."]}